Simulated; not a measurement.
{"formula": "Ag4Zn3Al", "space_group": "I4/mmm", "property": "relaxed structure and formation energy", "method": {"name": "r²SCAN", "program": "dft", "known_error": "On alloys and other crystals with few anions or none in our tests, it missed measured formation enthalpies by 0.05 eV per atom and volumes by 1.5% on average. Its competing phases and elements may have used any of our builds. Put on one zero, their energies agreed within 0.13 meV per atom in nine of ten, but about one magnetic run in fifty ended in another state."}, "notes": ["A learned potential took the relaxation's first steps, and DFT finished it. No distortion of lower symmetry was looked for, except any that an order of spins or orbitals brings, so the crystal may be unstable against one.", "The hull is built from a list of measured and predicted phases of these elements, in the same method. Most of those were relaxed by a learned potential and then loosely by DFT, which in a few left the potential's cell as it was.", "In our tests the cohesive energies of 22 transition metals missed by 0.4 eV per atom on average, and a compound carries its elements' errors in proportion.", "The states at the Fermi level are averaged over about 0.1 eV.", "A label such as Zn1 counts that element's sites, in the structure's order.", "The formation energy is relative to fcc Ag, hcp Zn and fcc Al.", "Our list of phases has no other structure of this formula, so none was compared."], "caution": "Some of these results are doubtful; see the notes after them.", "values": {"formation_energy_eV_per_atom": -0.024, "energy_above_hull_meV_per_atom": 29, "cohesive_energy_eV_per_atom": 2.46, "band_gap_eV": 0.0, "states_at_fermi_level_per_eV_per_atom": 0.23, "unenhanced_sommerfeld_coefficient_mJ_per_K2_per_mol_of_atoms": 0.55, "density_g_per_cm3": 8.67, "volume_Å3_per_atom": 15.68, "magnetic_order": "none", "dimensions_of_bonding": 3, "is_polar": false, "nearest_neighbours_Å": {"Ag–Zn": 2.76, "Ag–Al": 2.77}, "neighbours": {"Ag": "6 Zn (4 at 2.76 and 2 at 2.77 Å), 2 Al at 2.77 Å and 4 Ag at 2.92 Å [cuboctahedron]", "Zn1": "8 Ag at 2.77 Å and 4 Al at 2.92 Å [cuboctahedron]", "Zn2": "8 Ag at 2.76 Å and 4 Zn at 2.92 Å [cuboctahedron]", "Al": "8 Ag at 2.77 Å and 4 Zn at 2.92 Å [cuboctahedron]"}, "lowest_mixture_of_other_formulas": [{"formula": "AgZn2", "space_group": "Fd-3m", "share_of_atoms": 0.562, "formation_energy_eV_per_atom": -0.048, "structure_is_by_analogy": true}, {"formula": "Ag3Al", "space_group": "R3", "share_of_atoms": 0.375, "formation_energy_eV_per_atom": -0.064, "structure_is_from": "the Materials Project"}, {"formula": "AgAl", "space_group": "Pmmn", "share_of_atoms": 0.062, "formation_energy_eV_per_atom": -0.043, "structure_is_from": "Alexandria"}], "energy_above_that_mixture_meV_per_atom": 29}, "structure": {"cell": {"a": 4.136, "c": 14.661}, "sites": [["Ag", "8g", 0, 0.5, 0.1253], ["Zn", "2a", 0, 0, 0], ["Zn", "4e", 0, 0, 0.2497], ["Al", "2b", 0, 0, 0.5]], "relaxed_in": "r²SCAN", "before_relaxation": {"source": "a calculated one from the Alexandria database", "space_group": "Immm", "cell": {"a": 3.112, "b": 4.726, "c": 17.986}, "sites": [["Ag", "4i", 0, 0, 0.1252], ["Ag", "4i", 0, 0, 0.3752], ["Zn", "2b", 0, 0.5, 0.5], ["Zn", "4j", 0.5, 0, 0.2497], ["Al", "2d", 0.5, 0, 0.5]]}}, "notes_on_the_results": {"notes": ["The crystal's relaxation moved far from the starting structure.", "The crystal's relaxation began in space group Immm with 8 atoms in the primitive cell, and ended within 0.03 Å of the higher symmetry of space group I4/mmm.", "No lower state came from starting with parallel spins."]}, "run_times": {"relaxation_and_ground_state": ["The learned potential PET-MAD, first guess at the structure, which DFT may not use (8 atoms): 19 s on 4 vCPUs (AMD EPYC).", "r²SCAN single point, 5 runs (8 atoms): from 13 s (80 k-points, spin-polarised) to 26 s (675 k-points) on 4 vCPUs, summing to 97 s.", "r²SCAN relaxation, 3 runs (8 atoms): from 8 s (336 k-points, 2 steps) to 37 s (675 k-points, 12 steps) on 16 vCPUs (Intel Xeon), summing to 70 s.", "r²SCAN single point with band energies (8 atoms, 336 k-points, bands at 296 k-points): 31 s on 16 vCPUs (Intel Xeon).", "Together these used 35 vCPU-minutes."]}}